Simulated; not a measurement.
{"defect": "Ti in place of Hf", "place": "2.1 Å from the electrode's outer plane at interface 1", "stack": "amorphous HfO₂ between TiN(001) electrodes", "series": ["Ti in place of the oxide's cation, in a stack of amorphous HfO₂ between TiN(001) electrodes, by its depth", "Impurities in place of the oxide's cation at interface 1, in a stack of amorphous HfO₂ between TiN(001) electrodes, by the element", "Ti in place of the oxide's cation at the interface, for amorphous HfO₂ between electrodes, by the electrode"], "model": "The clean cell has 289 atoms and an area of 116 Å², with sides of 10.8 and 10.8 Å. It repeats the electrode and the oxide with no vacuum, so it's a shorted capacitor with two interfaces, whose outer planes of metal are 18.8 Å apart. The electrode is 5 atomic planes of rock-salt TiN(001). It has r²SCAN's lattice. The oxide has its exact formula, with no further oxygen for the electrode. So thin a glass lies partly in layers along the electrodes. The learned potential PET-MAD melted the oxide and cooled it over 19 ps to its bulk's density, with springs that kept the electrode whole and the layers from mixing. r²SCAN took the lowest of 3 such stacks, tried 14 local disturbances on it (none of the last round lowered it by over 0.06 eV), and relaxed its atoms and period. It is one model, and a real interface has many structures. A barrier comes from a straight line through the oxide's inner potentials, extended towards the metal, though in a glass they can bend. ", "method": "Plane-wave PAW DFT, with waves that fade out about a cutoff of 510 eV and end at 561, a shifted 2×2×1 k-mesh and 0.2 eV of Gaussian smearing, extrapolated to none. The meta-GGA r²SCAN relaxed all the atoms. The screened hybrid HSE06, the meta-GGA LAK and the GGA PBEsol are single points on its structures. Each functional's last run had a search for lower electronic states, and a free spin unless a note says otherwise. A hybrid gives the oxide the widest gap of these, and is the least suited to the metal. The learned potential PET-MAD relaxed 13 starts at this site. r²SCAN relaxed 2 of the resulting forms. Before r²SCAN's lowest form was chosen, another learned potential relaxed 64 distortions of the best so far, and r²SCAN relaxed 1 of the new forms that it gave. The lattice is the clean stack's. Every formation energy includes r²SCAN's step to a 4×4×1 mesh, which is −0.00 eV. The oxide's band edges are its bulk's in the same functional, lined up by the potential at its inner atoms. A glass's lie in the tails of its bands. The cell is neutral, so any charge on the defect comes from the electrodes, whose Fermi level sets it. Every value is for this cell's 8.6 × 10¹³ defects per cm², with no correction to a lone defect. Inside the oxide that density favours smaller charges, lowers a positive defect's levels and raises a negative one's. No value has vibrations or temperature.", "known_errors": "Against 10 measured barriers for electrons, in stacks with stoichiometric interfaces, HSE06 was 1.34 eV off on average (42% of their size), mostly too low. That failed our check, as it did no better between like cases than predicting no change. Against 8 measured barriers for electrons, in stacks with oxidised interfaces, HSE06 was 0.80 eV off on average (25% of their size), mostly too low. That failed our check, as it did no better between like cases than predicting no change. A defect's shift of the barrier had the measured sign in 9 of 9 cases in HSE06, as a median over sites, though 7 of those medians were under 0.1 eV. No formation energy or size of a shift was checked. Where this model's barriers differ from a real gate's, a defect inside the oxide can take another charge there, and its energy differs by about its charge times that. In r²SCAN, doubling the cell's area (at one k-point) lowered the formation energies of charged defects inside the oxide by 0.07 to 0.21 eV in HfO₂ (four cases, averaging 3.5% of their mean size) and by 0.4 to 0.5 eV in SiO₂ (three, 23%). It moved two in amorphous Al₂O₃ by −0.1 and +0.7 eV, the second of which had rebuilt the small cell's glass, and two at an interface by up to 0.06 eV. A harder search, from other random starts, agreed within 0.02 eV in 22 of 23 sampled cases, and lowered one O vacancy in a glass by 1.4 eV (23%). Both used only PET-MAD. Further starts from another learned potential lowered 5 of 50 cases by over 0.1 eV, by a median of 0.4 eV (19%) and up to 4.8, and the method says whether this case had those. No search annealed, so a lower form can still be missed, above all in a glass.", "notes": ["The defect's forces on r²SCAN's structure reach 1.0 eV/Å in HSE06, so a relaxation of its own would lower that energy.", "In HSE06 the spins of far atoms differ from the clean stack's, which adds noise to that energy."], "conventions": "A formation energy exchanges atoms with hcp Ti and hcp Hf. A solid element has its r²SCAN structure and no spin, and a hybrid's energy for a metal is a doubtful zero. Edges and peaks count from the Fermi level, and the near atoms' places from the defect, with z rising through the oxide from interface 1 to 2. The barrier runs from the Fermi level to the oxide's conduction edge. The bands' shift fades towards a far electrode because the two are shorted. The barrier's shift follows that of the bands back to the nearer interface, and a positive one raises the electrode's effective work function. A peak is one in the density of Kohn–Sham states on the oxide's atoms near the defect, between −5 and +2.8 eV, and isn't a charge transition level. An orbital of both spins that lay wholly on those atoms would count as two states.", "the_site_in_the_clean_stack_in_r²SCAN": [{"atom": "Hf229", "bonds_angstrom": ["O 1.97", "O 2.10", "O 2.10", "N 2.17", "O 2.17", "O 2.19"], "bader_charge": 2.61}], "formation_energy_eV": {"HSE06": 0.72, "LAK": 0.57, "r²SCAN": 0.75, "PBEsol": 0.78}, "electron_barrier_of_the_clean_interface_eV": {"HSE06": 1.32, "LAK": 1.04, "r²SCAN": 1.04, "PBEsol": 0.93}, "shift_of_that_barrier_eV": {"HSE06": 0.25, "LAK": 0.16, "r²SCAN": 0.14, "PBEsol": 0.12}, "agreement_of_the_functionals": {"formation_energy": "the same sign in all, with a spread of 0.21 eV, or 30% of its mean size", "shift_of_the_barrier": "the same sign in all, with a spread of 0.13 eV, or 78% of its mean size"}, "relaxed_structure": {"r²SCAN": {"bonds_angstrom": {"Ti290": {"O144": 1.88, "N121": 2.05, "O289": 2.08, "O186": 2.15, "O182": 2.15, "O278": 2.17}}, "largest_move_of_a_host_atom_angstrom": {"within 5 Å": 0.1, "beyond": 0.04}, "near_atoms_angstrom": {"Ti290": [0.0, 0.0, 0.0], "O144": [-0.34, 1.85, 0.03], "N121": [0.03, -0.27, -2.03], "O289": [2.08, -0.11, -0.01], "O186": [-1.98, -0.84, 0.03], "O182": [-0.24, 0.2, 2.13], "O278": [0.37, -2.14, 0.03], "Ti125": [-0.36, 1.82, -2.1], "Ti124": [2.11, 0.12, -2.11], "Ti129": [-2.06, -0.63, -2.11], "Ti128": [0.53, -2.41, -2.16], "Hf243": [-1.56, -2.95, 0.09], "Hf161": [2.33, -2.31, 0.66], "N122": [-2.46, 1.4, -2.12], "N113": [1.71, 2.2, -2.2], "Hf275": [-1.58, -0.98, 3.08], "O255": [2.59, -1.14, 2.34]}}}, "other_minima_without_the_electronic_search": {"r²SCAN": [{"eV_higher": 0.97, "bonded_to": "five O and one N"}]}, "electrons": {"HSE06": {"oxide_edges_nearest_the_defect_in_the_clean_stack_eV": {"valence": -4.24, "conduction": 1.31}, "those_edges_as_the_layer_of_defects_shifts_them_eV": {"valence": -4.08, "conduction": 1.48}, "peaks_that_it_adds_in_that_gap": [{"eV": -1.2, "state": "filled", "states_on_the_near_atoms": 0.5, "mostly_on": ["Ti290"]}], "bader_electrons_gained_by_the_electrode": -0.45, "bader_charges": {"Ti290": 2.04, "O144": -1.33, "N121": -1.88, "O289": -1.39, "O186": -1.41, "O182": -1.38, "O278": -1.4}, "their_changes_from_the_clean_stack": {"O144": 0.03, "N121": 0.02, "O289": 0.02, "O186": 0.01, "O182": 0.03, "O278": 0.01}, "spin_on_the_near_atoms_muB": 0.84, "shift_of_the_oxide's_bands_eV_by_distance_from_that_interface": {"4 Å": 0.17, "7 Å": 0.17, "9 Å": 0.14, "12 Å": 0.1, "14 Å": 0.06}}, "LAK": {"oxide_edges_nearest_the_defect_in_the_clean_stack_eV": {"valence": -3.55, "conduction": 1.03}, "those_edges_as_the_layer_of_defects_shifts_them_eV": {"valence": -3.44, "conduction": 1.14}, "peaks_that_it_adds_in_that_gap": [{"eV": 0.97, "state": "empty", "states_on_the_near_atoms": 2.7, "mostly_on": ["Ti290"]}], "bader_electrons_gained_by_the_electrode": -0.38, "bader_charges": {"Ti290": 2.11, "O144": -1.32, "N121": -1.92, "O289": -1.38, "O186": -1.4, "O182": -1.38, "O278": -1.4}, "their_changes_from_the_clean_stack": {"O144": 0.05, "N121": 0.01, "O289": 0.02, "O186": 0.02, "O182": 0.03, "O278": 0.02}, "spin_on_the_near_atoms_muB": 0.26, "shift_of_the_oxide's_bands_eV_by_distance_from_that_interface": {"4 Å": 0.11, "7 Å": 0.11, "9 Å": 0.09, "12 Å": 0.07, "14 Å": 0.04}}, "r²SCAN": {"oxide_edges_nearest_the_defect_in_the_clean_stack_eV": {"valence": -3.4, "conduction": 1.04}, "those_edges_as_the_layer_of_defects_shifts_them_eV": {"valence": -3.3, "conduction": 1.14}, "peaks_that_it_adds_in_that_gap": [{"eV": 0.91, "state": "empty", "states_on_the_near_atoms": 2.8, "mostly_on": ["Ti290"]}], "bader_electrons_gained_by_the_electrode": -0.35, "bader_charges": {"Ti290": 2.07, "O144": -1.29, "N121": -1.85, "O289": -1.35, "O186": -1.38, "O182": -1.35, "O278": -1.38}, "their_changes_from_the_clean_stack": {"O144": 0.05, "N121": 0.02, "O289": 0.02, "O186": 0.02, "O182": 0.03, "O278": 0.02}, "spin_on_the_near_atoms_muB": 0.0, "shift_of_the_oxide's_bands_eV_by_distance_from_that_interface": {"4 Å": 0.1, "7 Å": 0.1, "9 Å": 0.08, "12 Å": 0.06, "14 Å": 0.04}}, "PBEsol": {"oxide_edges_nearest_the_defect_in_the_clean_stack_eV": {"valence": -2.97, "conduction": 0.92}, "those_edges_as_the_layer_of_defects_shifts_them_eV": {"valence": -2.89, "conduction": 1.0}, "peaks_that_it_adds_in_that_gap": [{"eV": 0.82, "state": "empty", "states_on_the_near_atoms": 2.8, "mostly_on": ["Ti290"]}], "bader_electrons_gained_by_the_electrode": -0.33, "bader_charges": {"Ti290": 1.98, "O144": -1.23, "N121": -1.75, "O289": -1.29, "O186": -1.32, "O182": -1.29, "O278": -1.32}, "their_changes_from_the_clean_stack": {"O144": 0.05, "N121": 0.02, "O289": 0.03, "O186": 0.02, "O182": 0.03, "O278": 0.02}, "spin_on_the_near_atoms_muB": 0.0, "shift_of_the_oxide's_bands_eV_by_distance_from_that_interface": {"4 Å": 0.08, "7 Å": 0.08, "9 Å": 0.07, "12 Å": 0.05, "14 Å": 0.03}}}, "run_times": ["search of the defect's forms with the learned potential PET-MAD (289 atoms): 140 s on 16 vCPUs (AMD EPYC).", "relaxation with r²SCAN, 4 runs (289 atoms): 139 to 840 s each on 16 vCPUs (AMD EPYC, Intel Xeon 6975P-C).", "single point with r²SCAN, 3 runs (289 atoms): 343 to 3,792 s each on 32 vCPUs (AMD EPYC, AMD EPYC 9755).", "relaxations with a learned potential, and not DFT (289 atoms): 18 s on one shared H100.", "single point with r²SCAN (289 atoms): 20 s on one H100.", "single point with HSE06 (289 atoms): 304 s on one H200.", "single point with HSE06 (289 atoms): 424 s on one H100.", "single point with LAK (289 atoms): 721 s on 32 vCPUs (AMD EPYC).", "single point with LAK (289 atoms): 67 s on one H100.", "single point with PBEsol (289 atoms): 436 s on 32 vCPUs (AMD EPYC).", "single point with PBEsol (289 atoms): 32 s on one H100."]}